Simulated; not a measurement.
{"formula": "Cs2ScInBr6", "space_group": "R-3", "property": "spin–orbit splittings at the band edges", "method": {"name": "r²SCAN with spin–orbit coupling", "program": "dft", "known_error": "In our tests on 11 semiconductors with no atom heavier than tellurium, r²SCAN's split-off energies were typically 5% under the measured ones (in Carrier and Wei, arXiv:cond-mat/0403409), while its gaps are usually too narrow, and its spin splittings have had only one test against measurement (Sakano et al., arXiv:1205.3005)."}, "notes": ["The bands, and so the gap, were made self-consistent with spin–orbit coupling, with no atom moved.", "The crystal has an inversion, which with time reversal keeps every level twofold, so no band's spins are split.", "Coordinates of k are in the reciprocal axes of the conventional cell.", "The remaining notes are on the crystal's structure and ground state.", "The gap of a halide in r²SCAN+rVV10 is typically 25 to 35% too narrow, by our tests."], "values": {"r²SCAN_gap_without_the_coupling_eV": 2.39, "r²SCAN_gap_with_the_coupling_eV": 2.37, "valence_top_at": "zone-boundary point k = (0.5, 0, 0.5)", "conduction_bottom_at": "zone-boundary point k = (0, 0, 1.5)", "valence_spin_splitting_meV": 0, "valence_spin_splitting_coefficient_α_eV_Å": 0, "conduction_spin_splitting_meV": 0, "conduction_spin_splitting_coefficient_α_eV_Å": 0}, "structure": {"cell": {"a": 8.244, "c": 18.753}, "sites": [["Cs", "6c", 0, 0, 0.2525], ["Sc", "3a", 0, 0, 0], ["In", "3b", 0, 0, 0.5], ["Br", "18f", 0.0364, 0.4617, 0.7476]], "relaxed_in": "r²SCAN+rVV10", "starting_structure": "a calculated one from the Open Quantum Materials Database"}, "ground_state": {"method": "r²SCAN+rVV10", "program": "dft", "energy_above_hull_meV_per_atom": 34, "magnetic_order": "none"}, "notes_on_the_results": {"notes": ["Without the coupling, the conduction edge at the zone-boundary point k = (0, 0, 1.5) has three levels within 147 meV. With it, the second pair of levels there lies 150 meV higher than the first, and the third 152 meV higher. The closest fit to one threefold level has a split-off energy of 3.0 meV. That doesn't count as a value, since unrelated levels can fit so small an energy by chance.", "Without the coupling, the valence edge isn't a threefold level that lies clear of the other bands, so it gets no split-off energy."]}, "run_times": {"this_property": ["r²SCAN single point, 2 runs (10 atoms): 9 s (3×3×3 k-mesh) and 18 s (5×5×5 k-mesh) on 4 vCPUs (Intel Xeon).", "r²SCAN single point with band energies, 2 runs (10 atoms, 3×3×3 k-mesh): 16 s (bands at 27 k-points) and 31 s (bands at 48 k-points) on 4 vCPUs (Intel Xeon).", "r²SCAN+SOC single point with band energies (10 atoms, 3×3×3 k-mesh, with a search for the band edges over many further k-points): 10 s on 16 vCPUs (Intel Xeon).", "Together these used 7.6 vCPU-minutes."]}}